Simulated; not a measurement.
{"formula": "NH4Fe(HPO3)2", "space_group": "P6_3mc", "property": "magnetic ground state among collinear orders", "method": {"name": "r²SCAN+U+rVV10 (U = 2.5 eV on Fe)", "program": "dft", "known_error": "On oxides and halides with a U in our tests, it told rightly whether a magnet has a net moment or is an antiferromagnet in 158 of 184, missed measured ordered moments by 0.3 μB on average, and gave an order to 10 of 11 that really have none. Its competing phases and elements may have used one too. Put on one zero, their energies agreed within 0.13 meV per atom in nine of ten, but about one magnetic run in fifty ended in another state."}, "notes": ["The moments are spins alone, and a site's is that within a sphere whose radius is about 0.4 of its atom's shortest bond.", "A label such as O1 counts that element's sites, in the structure's order.", "In our tests on oxides, the gap in r²SCAN with a U missed measured ones by 0.5 eV on average, and was about as often too wide as too narrow.", "The nearest spins form triangles, whose three spins can't all be opposed. So a non-collinear order, which this search leaves out, may be lower."], "caution": "Some of these results are doubtful; see the notes after them.", "values": {"magnetic_order": "antiferromagnetic", "kind_of_order_is_decided_in_this_method": true, "net_moment_μB_per_formula_unit": 0.0, "site_moments_μB": {"Fe": [4.09, -4.09], "O1": [0.06, -0.06], "O2": [0.06, -0.06]}, "list_of_orders": [{"order": "the ground state's order (spins opposed in 2/3 of the Fe–Fe pairs at 5.34 Å and 1/3 at 7.04 Å)", "energy_meV_per_magnetic_atom": -9.5}, {"order": "spins opposed in 2/3 of the Fe–Fe pairs at 5.34 Å and half at 7.04 Å", "energy_meV_per_magnetic_atom": -9.5}, {"order": "spins opposed in 2/3 of the Fe–Fe pairs at 5.34 Å and 2/3 at 7.04 Å", "energy_meV_per_magnetic_atom": -9.5}, {"order": "parallel spins", "energy_meV_per_magnetic_atom": 0}]}, "structure": {"cell": {"a": 5.338, "c": 12.665}, "sites": [["N", "2b", "1/3", "2/3", 0], ["H", "2a", 0, 0, 0.2393], ["H", "2b", "1/3", "2/3", 0.0807], ["H", "2b", "1/3", "2/3", 0.5599], ["H", "6c", 0.2295, 0.7705, 0.972], ["Fe", "2b", "1/3", "2/3", 0.2965], ["P", "2a", 0, 0, 0.3491], ["P", "2b", "1/3", "2/3", 0.6705], ["O", "6c", 0.1566, 0.8434, 0.3893], ["O", "6c", 0.4921, 0.5079, 0.703]], "relaxed_in": "r²SCAN+U+rVV10 (U = 2.5 eV on Fe)", "starting_structure": "a calculated one from the Materials Cloud three-dimensional crystals database, as copied in the data set Massive Atomic Diversity"}, "ground_state": {"method": "r²SCAN+U+rVV10", "program": "dft", "energy_above_hull_meV_per_atom": 37}, "notes_on_the_results": {"notes": ["By their coarse meshes of k-points, the list's energies can be several meV off.", "Spins are opposed in 2/3 of the Fe–Fe pairs at 5.34 Å and in 1/3 at 7.04 Å. The spins form (100) layers 1.5 to 3.1 Å apart, two up and two down.", "This is the lowest state found from seven collinear starts. The list's distances and energies, per Fe, are from rougher runs with fewer k-points, on the structure relaxed from parallel spins. With the two compared states relaxed and with the full k-points, this state lies 9.5 meV per Fe below parallel spins. The list leaves out further states, from 0.0 up."]}}